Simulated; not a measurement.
{"formula": "K3Ce2AcS6", "space_group": "C2/m", "property": "electric field gradients and quadrupole couplings", "method": {"name": "r²SCAN+rVV10", "program": "dft", "known_error": "In our tests on 74 crystals, none a known magnet or with a U, 83 quadrupole couplings lay typically 10% from the measured ones, but small ones can be far off, and in four salts with nearly degenerate d orbitals Fe's Mössbauer splittings were mostly 1.6 to 3 times too large."}, "notes": ["The gradients are for atoms at rest. Vzz is the tensor's principal value of largest size. A coupling is the size of eQVzz/h, for the isotope's tabulated quadrupole moment Q (Stone, IAEA, INDC(NDS)-0833, 2021). A site's number counts its element's sites in the structure's order.", "Spin–orbit coupling is left out, which can move the gradients at and beside Ce. In our tests it moved some heavy elements' by next to nothing, and Bi's in Bi₂Se₃ by over half.", "We haven't compared a gradient at Ac with measurement, so the known error doesn't cover it.", "The gradients are those of the magnetic state, whose order, uneven filling of the orbitals or slight distortion can give a site a gradient or an asymmetry that the structure's symmetry forbids. Where it makes a site's atoms differ, the largest is given. An NQR line leaves out the hyperfine field of that order, which would split it.", "The remaining notes are on the crystal's structure and ground state.", "r²SCAN leaves the 4f electron of trivalent Ce at the Fermi level, which can make an insulator a metal. A partly filled 4f shell has several states in r²SCAN, and a calculation can end in one that is up to 0.1 eV per atom above the lowest.", "r²SCAN+rVV10 can choose the wrong magnetic order, or give one to a crystal that really has none."], "caution": "The crystal's structure or ground state is in some doubt; see the notes after the results.", "values": {"sites": {"K1": {"Vzz_1e21_V_per_m2": -1.27, "asymmetry": 0.07, "Vzz_axis": "along c", "isotope": "39K", "quadrupole_coupling_size_MHz": 1.85, "highest_NQR_line_MHz": 0.925}, "K2": {"Vzz_1e21_V_per_m2": -1.1, "asymmetry": 0.13, "Vzz_axis": "at 44° to its shortest bond (to S)", "isotope": "39K", "quadrupole_coupling_size_MHz": 1.61, "highest_NQR_line_MHz": 0.805}, "Ce": {"Vzz_1e21_V_per_m2": null}, "Ac": {"Vzz_1e21_V_per_m2": 17.1, "asymmetry": 0.03}, "S1": {"Vzz_1e21_V_per_m2": -0.61, "asymmetry": 0.76, "isotope": "33S", "quadrupole_coupling_size_MHz": 1.02, "highest_NQR_line_MHz": 0.557}, "S2": {"Vzz_1e21_V_per_m2": -0.58, "asymmetry": 0.61, "isotope": "33S", "quadrupole_coupling_size_MHz": 0.978, "highest_NQR_line_MHz": 0.518}}}, "structure": {"cell": {"a": 7.419, "b": 12.852, "c": 7.678, "beta": 108.81}, "sites": [["K", "2a", 0, 0, 0], ["K", "4g", 0, 0.3337, 0], ["Ce", "4h", 0, 0.1667, 0.5], ["Ac", "2d", 0, 0.5, 0.5], ["S", "4i", 0.2276, 0, 0.7132], ["S", "8j", 0.2427, 0.3282, 0.7125]], "relaxed_in": "r²SCAN+rVV10", "starting_structure": "a calculated one from the Alexandria database"}, "ground_state": {"method": "r²SCAN+rVV10", "program": "dft", "energy_above_hull_meV_per_atom": 4, "magnetic_order": "antiferromagnetic", "kind_of_order_is_decided_in_this_method": false}, "notes_on_the_results": {"notes": ["In 10²¹ V/m², Vzz comes out as +4.25 (asymmetry 0.03) at Ce. That isn't given as a value, since the f shell may be partly filled, and this calculation can't be relied on for which of its orbitals are filled.", "The remaining notes are on the crystal's structure and ground state.", "The magnetic order is undecided, since the lowest states are too close to rank with confidence.", "The gap depends on the order: in r²SCAN+rVV10 and on the same k-points, another state, with a net moment of 2.0 μB per formula unit, has a gap that is 0.11 eV narrower.", "Beside the open 4f shell of trivalent Ce, the gap in r²SCAN+rVV10 usually opens at the 4f levels, and one of this size was typically a third of HSE06's in our tests."]}, "run_times": {"this_property": ["r²SCAN+rVV10 single point with electric field gradients (12 atoms, 5×5×5 k-mesh, spin-polarised): 67 s on 16 vCPUs (Intel Xeon)."]}}